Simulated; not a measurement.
{"formula": "InAl3P4", "space_group": "P-43m", "property": "a dopant's or impurity's charge states, levels and formation energy", "of": {"defect": "La on Al's site"}, "series": ["Guests on Al's site in InAl3P4 (P-43m)", "La on Al's site in different crystals"], "results": {"r²SCAN": {"method": {"name": "r²SCAN supercell at one k-point, searched from several starting structures in PBEsol, corrected for its size, and set against HSE06's band edges, with the energies of the states that are stable or nearly so from a larger supercell of 96 atoms", "program": "VASP 6.6.1 for the supercells and the alignment of the band edges, and our DFT code for the host's permittivities, gap in HSE06 and competing phases, with our own scripts for the search, the relaxations and the size correction", "known_error": "As it's run here, against 16 measured levels of s and p elements on a site (12 in Si or Ge), this method was 0.09 eV off on average, or 7% of the gap (34% at worst), where guessing mid-gap is 31% off. That passed our mark. It gave no value for 2 more. The tests of the method as it's run here weren't blind: the calculation, and our rules for which values count, were refined after results on those cases had been seen, though nothing was fitted to them. Formation energies were checked only for 8 interstitial 3d metals in Si, and were 0.43 eV (16%) from measured ones on average, and mostly too low.", "formation_energies": "They are VASP's, all raised by 0.04 eV, which is our DFT code's difference from it on single points at a charge of 0, each with its own elements. That is because VASP's PAW files here are lighter."}, "values": {"host_band_gap_in_HSE06_eV": 2.4, "stable_charges": [1, 0], "transition_levels": [{"charges": "+1/0", "above_valence_band_eV": 0.22, "below_conduction_band_eV": 2.18}], "formation_energy_with_fermi_level_at_valence_band_top_eV": {"+2": 2.68, "+1": 2.15, "0": 2.37, "-1": 5.13, "-2": 8.12}, "formation_energy_with_fermi_level_in_mid_gap_eV": 2.37, "growth_for_these_energies": {"favours_the_defect": "most", "chemical_potentials_from_elements_at_0_K_eV": {"La": -3.45, "Al": -1.32}, "in_equilibrium_with": ["the phases into which the crystal would decompose, in its place", "solid AlP from the Materials Project", "solid LaP from the Materials Project"]}, "unpaired_electrons": {"+1": 1, "0": 0}, "capture_of_a_carrier": {"charge_before": 1, "captures": "electron", "zero_phonon_line_eV": 2.18, "relaxation_energy_eV": 0.29, "mean_phonon_energy_meV": 26, "huang_rhys_factor": null, "classical_barrier_to_nonradiative_capture_eV": 3.14, "emission_peak_if_radiative_eV": 1.9, "emission_width_at_300_K_eV": 0.3}}, "bader_charges": {"method": "Bader's partition of r²SCAN's density in our DFT code, on VASP's structures and spins, in units of e. They are usually much smaller than formal charges.", "by_the_cell's_charge": {"+1": {"guest": 1.71, "atom_that_it_replaces": 2.2, "nearest_neighbours": [{"element": "P", "count": 4, "mean_charge": -1.67, "in_the_perfect_crystal": -1.89}]}, "0": {"guest": 1.71, "atom_that_it_replaces": 2.2, "nearest_neighbours": [{"element": "P", "count": 4, "mean_charge": -1.78, "in_the_perfect_crystal": -1.89}]}}}, "second_code": {"method": "Our DFT code repeated the stable states in r²SCAN as single points on VASP's structures and spins, with its own PAW files and its own energies of the elements. It then searched each for a lower electronic state, with the spin free and the atoms held. The structures, the band edges, any change in a larger supercell and any hydrogen-like estimate are taken from the first calculation, so those aren't checked.", "levels_above_valence_band": {"(+1/0)": {"VASP_eV": 0.22, "dft_eV": 0.22, "difference_as_percent_of_the_gap": -0.1}}, "formation_energy_from_the_elements_in_mid_gap": {"VASP_eV": 0.21, "dft_eV": 0.24, "difference_as_percent": 18.9}, "search_by_charge": {"+1": "It found no state more than 0.05 eV lower.", "0": "It found no state more than 0.05 eV lower."}}, "g0w0": {"method": "Our DFT code ran G₀W₀ from r²SCAN, without spin–orbit coupling, on the host's own cell, with a k-mesh of 3×3×3, and on the defect's closed shells, with the supercell's 48 sites and one k-point. A closed shell's quasiparticle gives the level with the atoms held, and our own code corrects that for the cell's size, taking its charge as a point. VASP's energy of the relaxation that follows is added where an electron leaves, and subtracted where one arrives. A level that takes several electrons at once is the mean of its steps. These levels weren't converged in the cell's size or checked against measurements, and a d or f level can depend strongly on the functional from which G₀W₀ starts.", "host's_gap_eV": 2.68, "levels": {"(+1/0)": {"r²SCAN's_level_as_percent_of_HSE06's_gap": 9, "G₀W₀'s_level_above_its_valence_band_eV": 0.08, "as_percent_of_its_gap": 3, "steps": [{"from_charge": 0, "to_charge": 1, "G₀W₀'s_level_with_the_atoms_held_eV": -0.15, "r²SCAN's_relaxation_energy_eV": 0.13, "further_fall_to_the_orientation_as_found_eV": -0.05, "note": "That relaxation is to the final state as relaxed again from its copy nearest the initial structure. The further fall is probably an artefact of this supercell and its k-point. It enters the level as a relaxation does, since the larger supercell's change counts from the orientation as found.", "change_in_a_larger_supercell_eV": 0.16}]}}}}, "HSE06": {"method": {"name": "HSE06 supercell at one k-point, with the atoms relaxed from where r²SCAN left them after a search in PBEsol, and corrected for its size, with r²SCAN's changes of energy in a larger supercell of 96 atoms", "program": "Our DFT code, after the semilocal runs in VASP 6.6.1, with our own scripts for the search, the relaxations and the size correction", "known_error": "As it's run here, against 18 measured levels of s and p elements on a site (13 in Si or Ge), this method was 0.08 eV off on average, or 9% of the gap (36% at worst), and mostly too high, where guessing mid-gap is 32% off. That passed our mark. The tests of the method as it's run here weren't blind: the calculation, and our rules for which values count, were refined after results on those cases had been seen, though nothing was fitted to them."}, "values": {"host_band_gap_eV": 2.4, "stable_charges": [1, 0], "transition_levels": [{"charges": "+1/0", "above_valence_band_eV": 0.04, "below_conduction_band_eV": 2.36}]}}, "DD-RSH-CAM": {"method": {"name": "DD-RSH-CAM supercell at one k-point, with the atoms relaxed from where r²SCAN left them after a search in PBEsol, and corrected for its size, with r²SCAN's changes of energy in a larger supercell of 96 atoms", "program": "Our DFT code, after the semilocal runs in VASP 6.6.1, with our own scripts for the search, the relaxations and the size correction", "known_error": "As it's run here, against 16 measured levels of s and p elements on a site (13 in Si or Ge), this method was 0.10 eV off on average, or 10% of the gap (42% at worst), and mostly too high, where guessing mid-gap is 31% off. That passed our mark. It gave no value for 2 more. The tests of the method as it's run here weren't blind: the calculation, and our rules for which values count, were refined after results on those cases had been seen, though nothing was fitted to them."}, "values": {"host_band_gap_eV": 2.55, "stable_charges": [1, 0], "transition_levels": [{"charges": "+1/0", "above_valence_band_eV": 0.15, "below_conduction_band_eV": 2.4}]}}}, "agreement": "The functionals r²SCAN, HSE06 and DD-RSH-CAM agree that this defect can turn positive (a donor level), and that it is stable at a charge of +1 and 0. A level counts here however deep it is, and needn't dope the crystal. The one level that can be compared is (+1/0): r²SCAN, HSE06 and DD-RSH-CAM put it 9%, 2% and 6% of the way up their gaps, and differ by 7% of the gap. These results aren't independent: the hybrids start from r²SCAN's structures and spins, or from each other's, and try no other charge, and r²SCAN takes HSE06's band edges.", "formation_energy_from_the_elements_in_mid_gap": {"about": "The guest comes from its element at 0 K, and any atom that it replaces returns to its own, so no compound limits their chemical potentials. The Fermi level is in the middle of HSE06's gap, and each method has its own lowest charge there. The elements have r²SCAN's structures and magnetic orders in each method, but for weak moments and moves worth under 0.05 eV, and any change that r²SCAN found in a larger supercell is added in each, except as the notes on HSE06 say. Unless it's noted otherwise, the r²SCAN and rev-vdW-DF2 values are VASP's, shifted by our DFT code's difference from it on single points in r²SCAN. The HSE06 value comes from the same code and supercells as its levels, with no dispersion forces. The rev-vdW-DF2 value comes from single points in VASP on r²SCAN's structures and spins, at each charge within 0.5 eV of the lowest in r²SCAN. HSE06's and rev-vdW-DF2's formation energies haven't been checked against measurements. HSE06's value rests on elemental La, and a hybrid is poorly suited to a metal with partly filled d bands.", "r²SCAN": {"program": "VASP, shifted towards our DFT code", "charge": 0, "energy_eV": 0.24}, "HSE06": {"program": "our DFT code", "charge": 0, "energy_eV": 0.23, "by_charge_with_fermi_level_at_valence_band_top_eV": {"+1": 0.18, "0": 0.23}}, "rev-vdW-DF2": {"program": "VASP, shifted towards our DFT code", "charge": 0, "energy_eV": 0.59}, "agreement": {"on_the_sign": "they agree", "spread_eV": 0.36, "spread_as_percent_of_the_mean_size": 102}}, "explaining_quantities": {"about": "These are for the first supercell, and the charges that came out stable, except those whose energy is only an estimate. Each functional relaxes from the last one's structure, and stops once it's predicted to gain under 8 meV more (16 in r²SCAN, after its first step), so distances may be a few hundredths of an Å off its own minimum, or still the last one's. One k-point can split bonds that should be equal, by as much as 6% for a soft centre in a narrow gap, and so a splitting of that size doesn't show a real distortion. A guest's move off its site may be false too. Orbitals are Kohn–Sham ones at the supercell's one k-point, which misses the band edges, and count from that functional's own valence-band top with no correction for the cell's charge, so they aren't transition levels. The nearest atoms needn't all be bonded.", "host_band_edges_on_r²SCAN's_structure_with_the_mean_potentials_aligned": {"r²SCAN": {"valence_band_top_eV": 0.0, "conduction_band_bottom_eV": 2.06}, "HSE06": {"valence_band_top_eV": -0.28, "conduction_band_bottom_eV": 2.12}}, "host_static_permittivity_in_r²SCAN_principal_values": [10.2, 10.2, 10.2], "r²SCAN": {"moments_and_shares": "within VASP's atomic spheres", "nearest_atoms_of_the_replaced_atom_Å": {"P": [2.38, 2.38, 2.38, 2.38]}, "by_charge": {"+1": {"nearest_atoms_Å": {"P": [2.76, 2.79, 2.79, 2.83]}, "guest_off_its_site_Å": 0.43, "largest_move_of_a_host_atom_Å": 0.77, "the_cell's_moment_μB": 1, "moment_on_the_guest_μB": 0.06, "highest_filled_orbital": {"eV": -0.34, "percent_on_the_guest": 9}, "lowest_empty_orbital": {"eV": 0.08, "percent_on_the_guest": 16}}, "0": {"nearest_atoms_Å": {"P": [2.78, 2.78, 2.79, 2.8]}, "guest_off_its_site_Å": 0.08, "largest_move_of_a_host_atom_Å": 0.44, "the_cell's_moment_μB": 0, "highest_filled_orbital": {"eV": -0.15, "percent_on_the_guest": 12}, "lowest_empty_orbital": {"eV": 2.32, "percent_on_the_guest": 19}}}}, "HSE06": {"moments_and_shares": "Hirshfeld's and Voronoi's, in our DFT code", "nearest_atoms_of_the_replaced_atom_Å": {"P": [2.38, 2.38, 2.38, 2.39]}, "by_charge": {"+1": {"nearest_atoms_Å": {"P": [2.75, 2.78, 2.82, 2.83]}, "guest_off_its_site_Å": 0.41, "largest_move_of_a_host_atom_Å": 0.8, "the_cell's_moment_μB": 1, "moment_on_the_guest_μB": 0.11, "highest_filled_orbital": {"eV": -0.41, "percent_on_the_guest": 5}, "lowest_empty_orbital": {"eV": 0.42, "percent_on_the_guest": 10}}, "0": {"nearest_atoms_Å": {"P": [2.77, 2.77, 2.78, 2.78]}, "guest_off_its_site_Å": 0.07, "largest_move_of_a_host_atom_Å": 0.43, "the_cell's_moment_μB": 0, "highest_filled_orbital": {"eV": -0.22, "percent_on_the_guest": 6}, "lowest_empty_orbital": {"eV": 2.71, "percent_on_the_guest": 6}}}}, "DD-RSH-CAM": {"moments_and_shares": "Hirshfeld's and Voronoi's, in our DFT code", "nearest_atoms_of_the_replaced_atom_Å": {"P": [2.38, 2.38, 2.38, 2.38]}, "by_charge": {"+1": {"nearest_atoms_Å": {"P": [2.74, 2.78, 2.82, 2.82]}, "guest_off_its_site_Å": 0.41, "largest_move_of_a_host_atom_Å": 0.76, "the_cell's_moment_μB": 1, "moment_on_the_guest_μB": 0.1, "highest_filled_orbital": {"eV": -0.32, "percent_on_the_guest": 4}, "lowest_empty_orbital": {"eV": 0.67, "percent_on_the_guest": 9}}, "0": {"nearest_atoms_Å": {"P": [2.76, 2.76, 2.76, 2.77]}, "guest_off_its_site_Å": 0.07, "largest_move_of_a_host_atom_Å": 0.41, "the_cell's_moment_μB": 0, "highest_filled_orbital": {"eV": -0.23, "percent_on_the_guest": 6}, "lowest_empty_orbital": {"eV": 2.88, "percent_on_the_guest": 6}}}}}, "structure": {"host": {"relaxed_in": "r²SCAN", "relaxed_by": "our DFT code", "cell": {"a": 5.579}, "sites": [["In", "1a", 0, 0, 0], ["Al", "3c", 0, 0.5, 0.5], ["P", "4e", 0.261, 0.261, 0.261]], "starting_structure": "an ordered model of a disordered alloy, made by putting other elements into a structure from the Materials Project or the Crystallography Open Database and relaxing it with the learned potential PET-OMat"}, "defect_in_r²SCAN": {"supercell_vectors_Å": [[-5.579, -5.579, 5.579], [-5.579, 5.579, 5.579], [-5.579, 0.0, -11.159]], "the_16_nearest_atoms_from_the_guest_by_charge_Å": {"+1": [["P", -1.94, 1.61, -1.13], ["P", 1.7, -1.73, -1.38], ["P", 1.44, 1.53, 1.83], ["P", -1.76, -1.36, 1.74], ["Al", 2.73, 0.08, -2.53], ["In", -0.3, -2.84, -2.51], ["In", -0.24, 2.91, -2.45], ["Al", -3.1, 0.07, -2.46], ["Al", 2.66, 2.92, 0.39], ["Al", 2.74, -2.89, 0.39], ["Al", -3.06, -2.77, 0.4], ["Al", 2.65, 0.07, 3.21], ["In", -0.21, -2.73, 3.16], ["P", 1.21, 1.35, -3.82], ["P", 3.92, 1.39, -0.95], ["In", -0.18, 2.87, 3.17]], "0": [["P", 1.77, 1.48, 1.55], ["P", -1.73, 1.49, -1.59], ["P", -1.67, -1.64, 1.51], ["P", 1.69, -1.62, -1.52], ["In", 0.04, 2.77, 2.82], ["In", 0.01, 2.77, -2.86], ["Al", -2.87, 2.8, -0.04], ["Al", -2.85, -0.11, 2.81], ["Al", 2.91, 2.8, 0.0], ["Al", 2.88, -0.1, -2.84], ["In", 0.04, -2.92, 2.81], ["Al", -2.87, -0.07, -2.88], ["Al", 2.91, -0.07, 2.85], ["In", 0.01, -2.92, -2.84], ["Al", -2.86, -2.95, 0.0], ["Al", 2.9, -2.94, -0.03]]}}}, "notes": {"on all the methods": ["Charges from +2 to −2 were calculated, in a supercell of 48 atoms whose images lie 9.7 Å apart. There, at one mean-value k-point, away from Γ, VASP relaxed 57 defect structures with PBEsol, and then, with r²SCAN, the best at each charge that the defect held. A relaxation stops, often at its first step in the second functional, once it is predicted to gain under 4 meV more in the first or 8 meV in the second (16 after its first step), and that gain is counted. One that runs out of steps may have up to 50 meV left. The size correction (after Kumagai and Oba) uses a static permittivity of 10.2. Of the structures in PBEsol, 28 began from random distortions, at charges of +1, 0 and −1. Where PBEsol left other forms near the best there, the lowest few were relaxed in r²SCAN too. Last, six in PBEsol began from the best structure of a nearby charge. That stage, with its finds carried to nearby charges, lowered the first supercell's own state by 0.14 eV at +1. Since the first supercell's size can decide between close structures, three more of them, at charges of +1 and 0, were relaxed in r²SCAN in a larger one too. No clearly lower state came of that.", "An electron that might trap itself beside it wasn't sought.", "Only the nearest neighbours are listed, so longer bonds may be left out.", "Every value leaves out spin–orbit coupling, which in r²SCAN narrows the host's gap by 0.04 eV (2%).", "The host was relaxed with its symmetry kept. On a coarser k-mesh that both codes took, VASP's gap with the supercell's PAW files differs from our DFT code's in HSE06 by +0.001 eV (+0.1%), and in DD-RSH-CAM by +0.004 eV (+0.1%).", "DD-RSH-CAM's share of exact exchange comes from the electronic permittivity in r²SCAN, and wasn't made self-consistent. Fitted to the screening in the random-phase approximation on r²SCAN's bands, its inverse range is 1.23 Å⁻¹.", "The search can still miss a lower structure. In 91 settled defects of a random sample, twelve further random starting structures at each charge that they held lowered the least energy at some Fermi level by over 0.1 eV in 11, in r²SCAN's first supercell. The median of those falls was 0.4 eV (17% of the gap), and the largest 1.9 eV. Counting unstable charges too, 27 of 424 states fell by over 0.1 eV. This record's values include no such further random structures.", "At a charge of +1, the stage with random starts replaced the search's earlier state, for a gain of under 0.5 eV. That earlier state may not have gone on to any larger supercell or hybrid, where it could be the lower. ", "To scale any error here, 0.1 eV is 4.2% of this crystal's gap in HSE06. The tests and other runs of ours that the methods' notes cite mostly used earlier builds of the programs."], "on r²SCAN": ["Aligned by the mean electrostatic potential, HSE06's valence-band top lies 0.28 eV below r²SCAN's, and its conduction-band bottom 0.06 eV above r²SCAN's, whose gap is 2.06 eV with the supercell's settings. Unless it is said below, a deep level stays put while those edges move, so its depth changes by that edge's shift.", "With r²SCAN, VASP also relaxed the states that are stable or nearly so in a larger supercell, of 96 atoms whose images lie 13.7 Å apart, and corrected them likewise. That changed their energies by −0.16 eV at +1, −0.05 eV at +1 with the hole trapped and +0.05 eV at 0. The results include those changes, while the structures and the relaxation that follows a capture are the first cell's. Any other charge takes the change of the nearest one that was repeated without a trapped carrier. Counting from the valence-band top, the first cell alone gave (+1/0) at 0.09 eV. A still larger cell might move (+1/0) by up to as much again, either way. For the charge +1 the larger cell seems to have fallen into a lower form. Relaxed again in r²SCAN from HSE06's structure, the first cell reaches a like one, 0.05 eV below its earlier state. So at that charge r²SCAN's structure, orbitals and any capture are that form's, as are any single points on it, while its energy is still the larger cell's.", "No negative state was found to be stable in the gap (though the crossing (0/−1) lies only 0.36 eV inside the conduction band).", "At a charge of 0, it has 4 P at 2.79 Å, where Al had 4 P at 2.38 Å. At a charge of +1, with one unpaired electron and 40% of the atoms' spin on one P, it has 4 P at 2.76 to 2.83 Å, where Al had 4 P at 2.38 Å, and lies 0.4 Å off the site, and one P atom has moved 0.8 Å away from the defect's site.", "These energies put the crystal 12 meV per atom above its competing phases of other formulas, which is within the functional's error, so it is taken as level with them, which narrows the chemical potentials' range or fixes them.", "At a charge of +1 the defect can capture an electron from the conduction-band bottom, which frees 2.18 eV. The atoms then move, by 6.2 amu^½ Å in mass-weighted distance, and give 0.29 eV to phonons, so the emission peaks at 1.90 eV. Of that relaxation, 0.05 eV is the correction for the cell's size, mostly for the ions' polarisation beyond it. The motion and its forces are only those within the cell. By the forces that set off that motion, the phonons' mean energy is 26 meV. That makes the band 0.20 eV wide at half its height in the cold, and 0.30 eV at 300 K. The two states' parabolas cross 3.1 eV up, which is the classical barrier to capture without light. Any error in HSE06's gap passes into these energies. Stiff modes rule the phonons' mean energy, and far softer ones the atoms' motion, so that Huang–Rhys factor can't be trusted. In our tests of an earlier version of this method in GaN, emission peaks were 0.15 to 0.9 eV too low, or 4 to 26% of its gap.", "Where La has a partly filled d or f shell, its levels are less sure, since r²SCAN misplaces such a shell.", "The supercell's shape and volume were held, and the strain around this La reaches its images, so the formation energies may be too high or too low.", "At a charge of +2, −1 and −2, where it isn't stable, the last carriers may be the band's own, which only so small a cell holds near the defect. The level (+1/0) lies inside r²SCAN's own valence band, and would leave the gap if it moved with that edge to HSE06's. HSE06 often makes so wide a gap too narrow, by a few tenths of an eV or, in the widest, by over 2 eV, so levels may lie further from one edge or both than is given, and one just inside the true gap may be missed. The edges' error also passes into the formation energies of charged states, and of those with a shallow or localised carrier.", "The chemical potentials rest on energies at 0 K in r²SCAN, by our DFT code, of the elements, the host and any competing phases, each relaxed within its symmetry and searched for lower magnetic states in small cells. Those phases were picked from lists of known and predicted crystals by earlier calculations and learned potentials' estimates, so one may have been missed. Unmeasured cells that seem to be only the host with a little of the guest weren't counted.", "The formation energy depends only on the difference between the two chemical potentials, and other pairs may give the same."], "on HSE06": ["Our DFT code then relaxed the perfect cell and six of the defect's structures in HSE06, on the same lattice. The perfect cell's atoms moved by up to 0.01 Å, which gained 0.00 eV, and the defect's structures were given the same moves beforehand. The valence-band top and the gap of 2.40 eV are HSE06's by our DFT code for the crystal's own cell, whose atoms were relaxed likewise, but on a k-mesh and with its symmetry kept. That hardly changed the gap.", "At each structure's end our DFT code searched for a lower electronic state, with the net spin free. The atoms were held in that search, so it can miss a state that is lower only once they have moved. For the states that count it found none more than 0.03 eV lower.", "With r²SCAN, VASP also relaxed the states that are stable or nearly so in a larger supercell, of 96 atoms whose images lie 13.7 Å apart, and corrected them likewise. That changed their energies by −0.16 eV at +1 and +0.05 eV at 0. HSE06 wasn't run in that cell, and its energies at those charges are given the same changes. A still larger cell might move a level by up to as much again, either way. Any other charge takes the change of the nearest one that was repeated without a trapped carrier. Where its own hole is spread and not trapped, that state takes the change of the one without it. An exception is a charge of +1, where HSE06's energy is changed by −0.11 eV instead. There the larger cell seems to have fallen into a lower form that HSE06's cell already has, and whose gain would otherwise count twice. Relaxed in r²SCAN from HSE06's structure, and corrected likewise, the first cell too ends below its earlier energy, by at least the part that is left out.", "As the Fermi level rises through the gap, the defect's charge goes from +1 to 0. (+1/0) lies 0.04 eV above the valence-band top and 2.36 eV below the conduction-band bottom. No negative state was found to be stable in the gap (though the crossing (0/−1) lies only 0.29 eV inside the conduction band).", "Counting from the valence-band top, the study from r²SCAN's energies, in the same gap, has (+1/0) at 0.22 eV.", "At a charge of 0, it has 4 P at 2.78 Å, where Al had 4 P at 2.38 Å. At a charge of +1, with one unpaired electron and 44% of the atoms' spin on one P, it has 4 P at 2.75 to 2.83 Å, where Al had 4 P at 2.38 Å, and lies 0.4 Å off the site, and one P atom has moved 0.8 Å away from the defect's site.", "The defect's own relaxation in HSE06 gained 0.02 eV at +2, 0.04 eV at +1, 0.01 eV at 0, 0.02 eV at −1 and 0.02 eV at −2.", "Where La has a partly filled d or f shell, its levels are less sure, since its starting structures and spins come from semilocal functionals, and a hybrid too can misplace such a shell.", "The level (+1/0) lies so near the valence-band top that the charge +1 may not be stable. HSE06 often makes so wide a gap too narrow, by a few tenths of an eV or, in the widest, by over 2 eV, so levels may lie further from one edge or both than is given, and one just inside the true gap may be missed.", "The search can miss holes that are trapped on separate anions, and the hybrid was given a further start for them only where its notes say so, on one choice of atoms. So a state with several holes may lie lower than any here, by some tenths of an eV or more, which would move or add levels on the valence band's side."], "on DD-RSH-CAM": ["Our DFT code then relaxed the perfect cell and six of the defect's structures in DD-RSH-CAM, on the same lattice. The perfect cell's atoms hardly moved. The valence-band top and the gap of 2.55 eV are DD-RSH-CAM's by our DFT code for the crystal's own cell, whose atoms were relaxed likewise, but on a k-mesh and with its symmetry kept. That hardly changed the gap. DD-RSH-CAM's share of exact exchange falls from 100% at short range to 13% at long range, which is the inverse of the crystal's electronic permittivity, and is half way between at 0.4 Å.", "At each structure's end our DFT code searched for a lower electronic state, with the net spin free. The atoms were held in that search, so it can miss a state that is lower only once they have moved. For the states that count it found none more than 0.03 eV lower.", "With r²SCAN, VASP also relaxed the states that are stable or nearly so in a larger supercell, of 96 atoms whose images lie 13.7 Å apart, and corrected them likewise. That changed their energies by −0.16 eV at +1 and +0.05 eV at 0. DD-RSH-CAM wasn't run in that cell, and its energies at those charges are given the same changes. A still larger cell might move a level by up to as much again, either way. Any other charge takes the change of the nearest one that was repeated without a trapped carrier. Where its own hole is spread and not trapped, that state takes the change of the one without it. An exception is a charge of +1, where DD-RSH-CAM's energy is changed by −0.03 eV instead. There the larger cell seems to have fallen into a lower form that DD-RSH-CAM's cell already has, and whose gain would otherwise count twice. Relaxed in r²SCAN from DD-RSH-CAM's structure, and corrected likewise, the first cell too ends below its earlier energy, by at least the part that is left out.", "As the Fermi level rises through the gap, the defect's charge goes from +1 to 0. (+1/0) lies 0.15 eV above the valence-band top and 2.40 eV below the conduction-band bottom. No negative state was found to be stable in the gap (though the crossing (0/−1) lies only 0.19 eV inside the conduction band).", "Counting from the valence-band top, the study from r²SCAN's energies, in HSE06's gap of 2.4 eV, has (+1/0) at 0.22 eV. That puts (+1/0) 2.18 eV below HSE06's conduction-band bottom.", "At a charge of 0, it has 4 P at 2.76 Å, where Al had 4 P at 2.38 Å. At a charge of +1, with one unpaired electron and 40% of the atoms' spin on one P, it has 4 P at 2.74 to 2.82 Å, where Al had 4 P at 2.38 Å, and lies 0.4 Å off the site, and one P atom has moved 0.8 Å away from the defect's site.", "The defect's own relaxation in DD-RSH-CAM gained 0.02 eV at +2, 0.01 eV at +1, 0.01 eV at 0, 0.02 eV at −1 and 0.02 eV at −2.", "Where La has a partly filled d or f shell, its levels are less sure, since its starting structures and spins come from semilocal functionals, and a hybrid too can misplace such a shell.", "The search can miss holes that are trapped on separate anions, and the hybrid was given a further start for them only where its notes say so, on one choice of atoms. So a state with several holes may lie lower than any here, by some tenths of an eV or more, which would move or add levels on the valence band's side."]}, "run_times": ["HSE06 single point, with a search for lower states, in our DFT code (48 atoms): 54 s on 8 vCPUs (AMD EPYC).", "HSE06 relaxation, with a search for lower states, in our DFT code, 7 runs (48 atoms): 34 to 363 s each on 8 vCPUs (AMD EPYC, Intel Xeon).", "HSE06 band edges of the host in our DFT code, 2 runs (8 atoms): 5 to 9 s each on 16 vCPUs (AMD EPYC).", "HSE06 relaxation of the host's own cell in our DFT code (8 atoms): 13 s on 8 vCPUs (AMD EPYC).", "DD-RSH-CAM single point, with a search for lower states, in our DFT code (48 atoms): 67 s on 8 vCPUs (AMD EPYC).", "DD-RSH-CAM relaxation, with a search for lower states, in our DFT code, 7 runs (48 atoms): 33 to 407 s each on 8 vCPUs (AMD EPYC, Intel Xeon).", "DD-RSH-CAM band edges of the host in our DFT code, 2 runs (8 atoms): 6 to 10 s each on 16 vCPUs (AMD EPYC).", "DD-RSH-CAM relaxation of the host's own cell in our DFT code (8 atoms): 36 s on 8 vCPUs (Intel Xeon).", "HSE06 single point of a reference in our DFT code, 2 runs (1 to 4 atoms): 11 to 62 s each on 8 vCPUs (AMD EPYC).", "r²SCAN single point, with a search for lower states, in our DFT code, 3 runs (48 atoms): 21 to 29 s each on 8 vCPUs (AMD EPYC).", "r²SCAN single point of a reference in our DFT code, 2 runs (1 to 4 atoms): 7 to 9 s each on 8 vCPUs (Intel Xeon).", "G₀W₀ of the host in our DFT code (8 atoms): 8 s on 16 vCPUs (Intel Xeon).", "G₀W₀ of a doped supercell in our DFT code (48 atoms): 40 s on 16 vCPUs (AMD EPYC)."]}